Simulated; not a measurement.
{"formula": "FeSi", "space_group": "C2/m", "property": "relaxed structure and formation energy", "method": {"name": "r²SCAN", "program": "dft", "known_error": "On magnetic metals in our tests, it missed measured formation enthalpies by 0.08 eV per atom and volumes by 2% on average. Its competing phases and elements may have used any of our builds. Put on one zero, their energies agreed within 0.13 meV per atom in nine of ten, but about one magnetic run in fifty ended in another state."}, "notes": ["A learned potential took the relaxation's first steps, and DFT finished it. No distortion of lower symmetry was looked for, except any that an order of spins or orbitals brings, so the crystal may be unstable against one.", "The hull is built from a list of measured and predicted phases of these elements, in the same method. Most of those were relaxed by a learned potential and then loosely by DFT, which in a few left the potential's cell as it was.", "In our tests the cohesive energies of 22 transition metals missed by 0.4 eV per atom on average, and a compound carries its elements' errors in proportion.", "The states at the Fermi level are averaged over about 0.1 eV.", "The formation energy is relative to ferromagnetic bcc Fe and diamond Si.", "r²SCAN puts the magnetic metals Cr, Fe and Co too low in energy beside many of their compounds, so one that has been made can seem unstable, most of all where that element is among its competing phases. In our tests, the formation energies of CoSb, Co₂P, Zr₂Co, HfCo₂, FeGe, FeSi and Cr₃Si lay about 0.1 to 0.2 eV per atom above measured ones, but those of Pt's alloys with Cr or Fe (CrPt₃, FePt, FePt₃ and Fe₃Pt) lay about as far below.", "r²SCAN can give a metal moments that are too large, or that the real one lacks, and can choose the wrong order."], "values": {"formation_energy_eV_per_atom": -0.186, "energy_above_hull_meV_per_atom": 89, "cohesive_energy_eV_per_atom": 4.85, "band_gap_eV": 0.0, "states_at_fermi_level_per_eV_per_atom": 0.33, "unenhanced_sommerfeld_coefficient_mJ_per_K2_per_mol_of_atoms": 0.79, "density_g_per_cm3": 6.31, "volume_Å3_per_atom": 11.04, "magnetic_order": "antiferromagnetic", "kind_of_order_is_decided_in_this_method": true, "net_moment_μB_per_formula_unit": 0.0, "dimensions_of_bonding": 3, "is_polar": false, "nearest_neighbours_Å": {"Fe–Si": 2.36}, "neighbours": {"Fe": "7 Si at 2.36 to 2.46 Å and 6 Fe at 2.62 to 2.85 Å", "Si": "7 Fe at 2.36 to 2.46 Å and 6 Si at 2.61 to 2.85 Å"}, "lowest_mixture_of_other_formulas": [{"formula": "Fe5Si3", "space_group": "P6_3/mcm", "share_of_atoms": 0.571, "formation_energy_eV_per_atom": -0.239, "structure_is_from": "the Materials Project"}, {"formula": "FeSi2", "space_group": "Cmce", "share_of_atoms": 0.429, "formation_energy_eV_per_atom": -0.284, "structure_is_from": "the Materials Project"}], "energy_above_that_mixture_meV_per_atom": 72}, "measured": ["Measured on FeSi (cubic, P213): Sommerfeld coefficient 2.55 mJ/(K²·mol of atoms) (linear term below 0.1 K, from defect-induced carriers).", "Measured on FeSi (B20 (ε), P213): band gap 0.05 eV.", "Measured on FeSi (cubic B20, P213): band gap 0.07 eV (single crystal, infrared reflectivity).", "Measured on FeSi (B20, P213): band gap 0.06 eV (approximate value).", "Measured on FeSi (cubic, P213): density 6.09 g/cm³.", "Measured on FeSi (P213): density 6.17 g/cm³.", "Measured on FeSi (P213): density 6.162 g/cm³ (X-ray).", "Measured on FeSi (P213): formation enthalpy -78.5 kJ/mol (298 K).", "Measured on FeSi (P213): formation enthalpy -80.3 kJ/mol, or -0.416 eV/atom (298 K).", "Measured on FeSi (FeSi type, P213): formation enthalpy -19.2 kcal/mol.", "Measured on Fe50Si50 (phase not stated): saturation moment per atom 0.1 μB (5 K, disordered alloy, per Fe atom, magnetisation measurements)."], "structure": {"cell": {"a": 8.219, "b": 2.847, "c": 3.935, "beta": 106.38}, "sites": [["Fe", "4i", 0.1205, 0, 0.3192], ["Si", "4i", 0.38, 0, 0.1722]], "relaxed_in": "r²SCAN", "before_relaxation": {"source": "a calculated one from the Alexandria database", "space_group": "C2/m", "cell": {"a": 8.418, "b": 2.699, "c": 3.996, "beta": 107.04}, "sites": [["Fe", "4i", 0.12, 0, 0.3013], ["Si", "4i", 0.3775, 0, 0.1928]]}}, "notes_on_the_results": {"notes": ["The crystal lies 89 meV per atom above another structure of this formula, one from the Materials Project in space group P2_13. That structure has a formation energy of −0.276 eV per atom and 10.9 Å³ per atom, and is listed with 8 atoms in its primitive cell. On its own mesh of k-points, that structure's gap is zero in r²SCAN. The Materials Project or the COD lists a sample in that space group."]}, "run_times": {"relaxation_and_ground_state": ["The learned potential PET-OMat, first guess at the structure, which DFT may not use (4 atoms): 10 s on 4 vCPUs (AMD EPYC).", "r²SCAN single point, 8 runs (4 atoms): from 5 s (225 k-points, spin-polarised) to 16 s (1,024 k-points, spin-polarised, light settings) on 4 vCPUs (AMD EPYC), summing to 73 s.", "r²SCAN single point, 20 runs (8 atoms, spin-polarised): from 5 s to 17 s (both of those: 512 k-points, light settings) on 16 vCPUs (AMD EPYC), summing to 3.0 min.", "r²SCAN relaxation, 11 runs (spin-polarised): from 10 s (4 atoms, 960 k-points, 6 steps) to 38 s (4 atoms, 5,376 k-points, 6 steps) on 16 vCPUs (AMD EPYC), summing to 3.8 min.", "r²SCAN single point (4 atoms, 1,024 k-points, spin-polarised, light settings): 1.9 min on 4 vCPUs (AMD EPYC).", "r²SCAN single point with band energies (8 atoms, 1,200 k-points, bands at 614 k-points, spin-polarised): 19 s on 16 vCPUs (AMD EPYC).", "Together these used 2.1 vCPU-hours."]}}